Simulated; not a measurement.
{"material": "amorphous SiO₂/largely crystalline HfO₂ with an oxide layer of 75% Ge and 25% Gd", "family": "dipole layers between amorphous silica and largely crystalline hafnia", "design": {"dopant": "Gd", "codopant": "Ge", "share": 75}, "added_cations_1e14_per_cm2": {"Gd": 1.81, "Ge": 5.44}, "method": "Learned potentials made this structure. NEP89 quenched the two films, and PET-MAD relaxed them, and then, with every mass set to 25 u, melted the middle of the stack at 5000 K, held it at 3200 K for 4.5 ps, cooled it to 1400 K in 9 ps and then to 100 K, and relaxed it. r²SCAN in VASP at 420 eV (PAW, Γ point, dipole correction) then relaxed it for up to 12 steps, towards 0.12 eV/Å. Atoms tagged 0 stayed where the potentials put them, and those tagged 2 moved as one body. A threshold shift is the vacuum step of a blank, which is the same stack with a layer of HfO₂, less this stack's. The learned potential is poor for open 4f shells, so it melted Y in place of Gd, and only the DFT relaxation tells the two apart. There Gd is trivalent, with its 4f electrons held in the core, so their levels are left out of the gap. Our DFT code has no PAW file of Eu, Gd or Yb with 4f in the core, so VASP calculated these cells. The undoped ones are our DFT code's.", "check_against_measurements": "This method missed its check: for six elements, differences between mean shifts were 0.32 V off, where 0.25 was allowed and predicting no change gives 0.44. That supports a large change's direction, and not its size. The other quantities are unchecked. Measured with Gd alone, in other stacks: about −0.35 V from a cap of unknown dose, though +0.11 V without the gate's silicon overlayer (Caraveo-Frescas et al., Applied Physics Letters, 2012). No measured shift was compared for Ge.", "limits": "There is no silicon channel, gate metal or fixed charge, and the layer was put at the interface by hand. The potentials have no explicit long-range electrostatics. PET-MAD's energies favour large dipoles more than r²SCAN's do, so it probably exaggerates differences between layers. The slab's free faces can set its gap. The melt's height is fixed by an assumed volume for each oxide, which the added thickness mostly repeats.", "note": "This is one small glass. Its step scatters from glass to glass by 0.6 to 1.2 V, depending on the layer, so only the mean of many is a prediction. A state's shares are of its weight inside VASP's PAW spheres, and another division would give other shares.", "zero_of_the_shifts": "The blank only adds HfO₂ to HfO₂, which should shift nothing, yet its vacuum step lies 0.26 ± 0.05 V from that of the stack with no layer, for an unknown cause. So the zero of these shifts is unsure by about that much, and those from the blank were mostly more negative than the measured ones. This layer's mean shift is negative from the blank and positive from the stack with no layer, so the calculation doesn't show which way it moves a threshold.", "threshold_shift_of_all_cells_V": {"mean": -0.176, "standard_error": 0.08, "cells": 125, "mean_from_the_stack_with_no_layer": 0.092}, "r2SCAN": {"vacuum_step_hafnia_less_silica_eV": -3.448, "slab_gap_eV": 2.651, "highest_filled_state_shares": {"O": 0.97, "Si": 0.01, "Hf": 0.0, "Ge": 0.0, "Gd": 0.02}, "lowest_empty_state_shares": {"O": 0.14, "Si": 0.0, "Hf": 0.85, "Ge": 0.01, "Gd": 0.0}, "threshold_shift_V": 1.504, "largest_force_left_eV_per_angstrom": 0.088, "dopants": {"Gd": {"effective_coordination_number": 5.1, "oxygen_bond_angstrom": 2.264, "share_of_its_oxygens_on_Si": 0.56, "share_of_its_oxygens_on_Hf": 0.33}, "Ge": {"effective_coordination_number": 3.94, "oxygen_bond_angstrom": 1.765, "share_of_its_oxygens_on_Si": 0.48, "share_of_its_oxygens_on_Hf": 0.48}}, "Si_O_Si_bridges": 39, "oxygens_on_one_Si": 19, "O_O_bonds": 0}, "structure_from_the_learned_potentials": {"cell_angstrom": [10.5, 10.5, 29.0], "elements": "O O O O O Si Si O Si Si Si Si O O O O O O Si O O O Si O Si Si O Si Si O O O O O O Si O O O O Si O O O O Si Si Si O O O Si Si Si O O O O O O O Si O O O Si O O Si Si O O Hf Hf O Hf Hf O Hf O O O O O Hf O O O O Hf O O Hf Hf Hf Hf Hf O Hf O O Hf Hf O O O O O O O O Hf O O Hf O Hf O O O O O Hf O O Hf O O O O O Hf O O O O Hf O Hf O O O Hf O Ge O O O Ge O Ge O O O O Gd O Gd O O O O Ge O O Ge Ge", "tags": "11100010101011010011110001001100010111001110101101010011110111000111000021212112221112111112212111112221211122222222222121111112212221112112122211111111111111111111111", "positions_angstrom": [[7.342, 0.754, 9.665], [1.578, 8.087, 9.853], [9.504, 8.592, 12.885], [3.056, 2.138, 5.21], [9.836, 2.84, 7.503], [6.588, 8.017, 8.46], [10.434, 7.473, 13.645], [6.633, 6.939, 7.256], [2.745, 9.27, 9.968], [5.746, 5.693, 6.768], [7.619, 4.064, 12.223], [9.728, 3.36, 5.949], [9.095, 9.554, 10.427], [6.973, 0.19, 14.367], [7.892, 8.933, 8.305], [2.626, 0.34, 10.543], [4.562, 0.267, 6.378], [6.863, 2.815, 7.443], [6.322, 6.615, 11.296], [0.93, 2.312, 12.003], [7.75, 3.035, 10.996], [6.635, 7.183, 9.817], [1.737, 2.535, 6.044], [1.404, 1.349, 7.12], [3.181, 6.99, 6.623], [1.885, 6.544, 9.254], [0.522, 5.616, 8.452], [4.098, 9.515, 7.244], [9.609, 9.862, 11.912], [4.698, 10.038, 13.115], [2.936, 9.624, 8.396], [5.341, 8.984, 8.133], [10.031, 4.957, 6.074], [0.656, 10.262, 11.772], [1.696, 6.51, 6.222], [1.24, 1.051, 10.972], [3.874, 8.631, 10.981], [4.227, 5.297, 14.329], [3.284, 7.019, 8.258], [5.412, 4.876, 8.129], [5.669, 0.735, 13.52], [0.502, 1.574, 9.629], [8.958, 3.595, 13.198], [1.871, 3.975, 6.812], [4.971, 5.817, 11.456], [6.883, 3.196, 5.848], [7.372, 6.646, 16.266], [4.313, 2.429, 15.911], [3.531, 8.483, 6.121], [8.887, 5.918, 16.457], [0.426, 2.668, 5.088], [4.688, 8.601, 12.418], [5.512, 3.273, 8.243], [0.095, 1.511, 8.076], [1.37, 7.151, 13.097], [7.577, 5.607, 11.754], [2.266, 5.574, 10.431], [9.6, 6.072, 13.648], [6.562, 4.777, 5.719], [2.422, 8.581, 16.469], [8.93, 0.789, 12.413], [8.456, 10.204, 9.09], [9.449, 0.382, 7.978], [4.343, 6.039, 6.043], [8.344, 2.953, 5.241], [6.665, 1.867, 10.627], [5.541, 2.646, 9.738], [6.197, 8.015, 12.176], [0.892, 5.282, 6.914], [4.426, 1.811, 6.001], [4.299, 2.592, 7.424], [5.72, 2.302, 5.153], [7.386, 1.798, 23.482], [0.342, 2.965, 19.716], [2.133, 0.655, 23.901], [0.429, 8.264, 19.798], [3.885, 1.805, 23.481], [5.685, 6.914, 20.016], [9.258, 0.464, 18.392], [2.13, 5.908, 23.909], [0.382, 3.058, 21.903], [9.133, 8.348, 23.851], [7.322, 5.367, 14.877], [7.425, 7.964, 15.333], [3.877, 2.917, 19.785], [5.637, 0.654, 23.905], [5.526, 3.538, 15.99], [5.798, 6.211, 16.54], [3.688, 9.859, 18.532], [7.375, 2.844, 19.777], [5.792, 9.447, 20.018], [0.38, 5.584, 22.094], [3.88, 7.058, 23.479], [3.825, 8.194, 19.773], [9.133, 9.716, 22.372], [0.98, 2.344, 16.025], [7.401, 8.042, 19.841], [5.615, 4.209, 20.24], [9.168, 5.588, 18.549], [2.069, 6.942, 19.893], [9.13, 5.906, 23.912], [0.382, 1.801, 23.482], [5.634, 9.719, 22.376], [7.401, 4.424, 18.406], [5.632, 5.91, 23.908], [2.134, 9.367, 20.358], [8.733, 10.125, 16.671], [2.141, 4.131, 20.239], [7.385, 0.333, 22.084], [5.632, 3.097, 23.856], [9.134, 3.093, 23.864], [2.132, 9.722, 22.373], [2.129, 8.35, 23.845], [0.382, 8.31, 21.892], [7.383, 7.055, 23.481], [0.382, 0.336, 22.086], [9.132, 4.465, 22.389], [7.392, 3.056, 21.903], [5.629, 8.351, 23.851], [5.494, 1.732, 19.957], [3.883, 8.31, 21.893], [9.163, 4.228, 20.213], [2.237, 5.556, 18.441], [3.933, 6.892, 18.193], [0.144, 1.464, 14.496], [5.542, 0.352, 18.381], [0.584, 9.884, 18.513], [7.387, 8.305, 21.895], [3.882, 5.583, 22.096], [1.992, 6.014, 16.432], [3.886, 0.336, 22.089], [5.633, 4.471, 22.386], [2.134, 3.096, 23.856], [9.192, 1.75, 20.049], [7.37, 1.317, 18.337], [2.829, 3.049, 15.732], [0.381, 7.057, 23.478], [9.17, 6.934, 20.044], [5.594, 5.546, 18.545], [9.131, 0.65, 23.902], [8.974, 9.483, 19.973], [7.384, 5.582, 22.095], [2.13, 4.469, 22.385], [3.884, 3.058, 21.899], [9.986, 2.058, 13.027], [10.411, 7.971, 15.222], [10.222, 3.869, 15.586], [5.99, 9.648, 16.871], [2.153, 0.213, 18.266], [4.456, 1.724, 17.394], [1.048, 7.571, 16.44], [4.751, 1.61, 14.554], [7.51, 7.089, 18.009], [3.893, 4.351, 18.335], [3.94, 7.698, 13.515], [3.044, 5.931, 12.38], [6.341, 3.685, 13.158], [3.912, 7.173, 15.659], [10.444, 2.024, 17.852], [2.203, 1.666, 19.383], [1.966, 0.738, 16.662], [6.088, 1.312, 12.045], [5.738, 4.53, 14.565], [0.427, 4.545, 18.376], [0.229, 7.196, 18.01], [9.146, 4.953, 14.854], [7.339, 9.671, 15.745]]}, "structure_after_r2SCAN": {"cell_angstrom": [10.5, 10.5, 29.0], "elements": "O O O O O Si Si O Si Si Si Si O O O O O O Si O O O Si O Si Si O Si Si O O O O O O Si O O O O Si O O O O Si Si Si O O O Si Si Si O O O O O O O Si O O O Si O O Si Si O O Hf Hf O Hf Hf O Hf O O O O O Hf O O O O Hf O O Hf Hf Hf Hf Hf O Hf O O Hf Hf O O O O O O O O Hf O O Hf O Hf O O O O O Hf O O Hf O O O O O Hf O O O O Hf O Hf O O O Hf O Ge O O O Ge O Ge O O O O Gd O Gd O O O O Ge O O Ge Ge", "tags": "11100010101011010011110001001100010111001110101101010011110111000111000021212112221112111112212111112221211122222222222121111112212221112112122211111111111111111111111", "positions_angstrom": [[7.327, 0.756, 9.66], [1.605, 8.097, 9.882], [9.499, 8.714, 12.865], [3.056, 2.138, 5.21], [9.836, 2.84, 7.503], [6.588, 8.017, 8.46], [10.471, 7.623, 13.587], [6.633, 6.939, 7.256], [2.769, 9.286, 9.961], [5.746, 5.693, 6.768], [7.658, 4.108, 12.159], [9.728, 3.36, 5.949], [9.126, 9.609, 10.404], [7.039, 0.328, 14.333], [7.892, 8.933, 8.305], [2.664, 0.356, 10.55], [4.562, 0.267, 6.378], [6.863, 2.815, 7.443], [6.35, 6.652, 11.299], [1.004, 2.378, 11.974], [7.78, 3.058, 10.954], [6.618, 7.195, 9.817], [1.737, 2.535, 6.044], [1.404, 1.349, 7.12], [3.181, 6.99, 6.623], [1.886, 6.558, 9.236], [0.522, 5.616, 8.452], [4.098, 9.515, 7.244], [9.622, 9.962, 11.874], [4.766, 10.072, 13.136], [2.936, 9.624, 8.396], [5.341, 8.984, 8.133], [10.031, 4.957, 6.074], [0.678, 10.342, 11.792], [1.696, 6.51, 6.222], [1.29, 1.093, 10.952], [3.948, 8.69, 10.94], [4.298, 5.392, 14.353], [3.284, 7.019, 8.258], [5.412, 4.876, 8.129], [5.7, 0.81, 13.498], [0.511, 1.578, 9.629], [9.015, 3.692, 13.142], [1.871, 3.975, 6.812], [5.01, 5.844, 11.525], [6.883, 3.196, 5.848], [7.48, 6.744, 16.135], [4.386, 2.565, 15.866], [3.531, 8.483, 6.121], [8.977, 5.994, 16.344], [0.426, 2.668, 5.088], [4.744, 8.663, 12.371], [5.512, 3.273, 8.243], [0.095, 1.511, 8.076], [1.446, 7.345, 13.12], [7.613, 5.653, 11.726], [2.276, 5.595, 10.422], [9.679, 6.203, 13.533], [6.562, 4.777, 5.719], [2.466, 8.766, 16.477], [8.95, 0.897, 12.36], [8.447, 10.217, 9.067], [9.449, 0.382, 7.978], [4.343, 6.039, 6.043], [8.344, 2.953, 5.241], [6.676, 1.895, 10.599], [5.531, 2.672, 9.749], [6.251, 8.063, 12.165], [0.892, 5.282, 6.914], [4.426, 1.811, 6.001], [4.299, 2.592, 7.424], [5.72, 2.302, 5.153], [7.486, 1.977, 23.303], [0.45, 3.149, 19.554], [2.233, 0.834, 23.723], [0.495, 8.444, 19.639], [3.985, 1.984, 23.303], [5.807, 7.108, 19.878], [9.353, 0.66, 18.267], [2.23, 6.088, 23.731], [0.482, 3.237, 21.724], [9.233, 8.527, 23.672], [7.409, 5.489, 14.77], [7.49, 8.09, 15.235], [3.981, 3.07, 19.6], [5.738, 0.834, 23.726], [5.652, 3.613, 15.919], [5.912, 6.318, 16.456], [3.826, 10.034, 18.43], [7.481, 3.021, 19.628], [5.897, 9.637, 19.904], [0.48, 5.763, 21.916], [3.981, 7.238, 23.3], [3.922, 8.365, 19.622], [9.234, 9.895, 22.194], [1.08, 2.481, 15.902], [7.504, 8.227, 19.674], [5.701, 4.388, 20.092], [9.265, 5.774, 18.427], [2.147, 7.144, 19.718], [9.231, 6.086, 23.733], [0.482, 1.98, 23.304], [5.734, 9.898, 22.198], [7.5, 4.598, 18.302], [5.733, 6.09, 23.73], [2.226, 9.556, 20.181], [8.837, 10.259, 16.594], [2.258, 4.306, 20.079], [7.485, 0.512, 21.905], [5.732, 3.276, 23.678], [9.234, 3.272, 23.686], [2.232, 9.901, 22.194], [2.23, 8.529, 23.666], [0.482, 8.489, 21.714], [7.484, 7.234, 23.303], [0.482, 0.516, 21.908], [9.232, 4.644, 22.211], [7.492, 3.235, 21.724], [5.729, 8.53, 23.672], [5.611, 1.919, 19.855], [3.984, 8.49, 21.714], [9.27, 4.411, 20.066], [2.349, 5.722, 18.314], [4.049, 7.04, 18.097], [0.158, 1.558, 14.465], [5.662, 0.536, 18.299], [0.649, 10.074, 18.401], [7.488, 8.484, 21.716], [3.982, 5.762, 21.917], [2.067, 6.2, 16.346], [3.986, 0.516, 21.91], [5.733, 4.65, 22.208], [2.235, 3.275, 23.678], [9.3, 1.945, 19.907], [7.47, 1.51, 18.212], [2.92, 3.223, 15.671], [0.481, 7.236, 23.3], [9.242, 7.124, 19.932], [5.694, 5.716, 18.435], [9.232, 0.829, 23.724], [9.063, 9.675, 19.833], [7.485, 5.762, 21.917], [2.23, 4.648, 22.207], [3.985, 3.237, 21.721], [10.037, 2.138, 12.966], [10.414, 8.113, 15.17], [10.442, 4.058, 15.416], [6.128, 9.782, 16.848], [2.257, 0.347, 18.165], [4.52, 1.928, 17.402], [1.1, 7.748, 16.344], [4.777, 1.658, 14.557], [7.635, 7.239, 17.881], [3.998, 4.53, 18.196], [3.978, 7.762, 13.45], [3.03, 5.941, 12.381], [6.403, 3.722, 13.128], [4.016, 7.353, 15.574], [10.536, 2.208, 17.714], [2.286, 1.839, 19.269], [2.095, 0.914, 16.57], [6.09, 1.374, 12.025], [5.824, 4.635, 14.501], [0.53, 4.741, 18.258], [0.245, 7.378, 17.898], [9.249, 5.046, 14.705], [7.446, 9.789, 15.671]]}, "run_times": ["melt and quench of 2 cells with the learned potential PET-MAD, 64 runs (167 atoms): 2,115 to 6,260 s each on 4 vCPUs (AMD EPYC, Intel Xeon).", "r²SCAN relaxation in VASP, 127 runs (167 atoms): 898 to 16,058 s each on 16 vCPUs (AMD EPYC, Intel Xeon).", "HSE06 single point in VASP, 4 runs (167 atoms): 1,691 to 2,529 s each on 16 vCPUs (AMD EPYC).", "r²SCAN relaxation in VASP, with no result as it passed its time limit: 24,004 s on 16 vCPUs (AMD EPYC)."]}